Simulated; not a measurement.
{"formula": "C6H12N4OS", "space_group": "P-1", "property": "band gap", "method": {"name": "HSE06, without phonons or spin–orbit coupling, but for the values that name the coupling", "program": "dft", "known_error": ""}, "notes": ["HSE06's band edges were sought on its k-mesh, at points where the ground state's bands lie at or near their edges, and where its own levels pointed to a narrower gap. So a place that symmetry doesn't fix is usually taken from those bands, and is only rough.", "Coordinates of k are in the reciprocal axes of the conventional cell."], "structure": {"cell": {"a": 5.437, "b": 8.379, "c": 9.514, "alpha": 79.09, "beta": 88.83, "gamma": 86.23}, "sites": [["C", "2i", 0.0236, 0.405, 0.16], ["C", "2i", 0.0459, 0.0404, 0.8062], ["C", "2i", 0.1059, 0.8271, 0.2857], ["C", "2i", 0.1896, 0.2287, 0.3785], ["C", "2i", 0.3215, 0.7495, 0.2254], ["C", "2i", 0.4915, 0.6285, 0.3178], ["H", "2i", 0.003, 0.311, 0.0962], ["H", "2i", 0.0602, 1.0134, 0.1012], ["H", "2i", 0.1045, 0.9454, 0.7465], ["H", "2i", 0.1318, 0.6436, 0.6297], ["H", "2i", 0.1307, 0.5046, 0.8621], ["H", "2i", 0.195, 0.4635, 0.1286], ["H", "2i", 0.2117, 0.0854, 0.8447], ["H", "2i", 0.2687, 0.0834, 0.5724], ["H", "2i", 0.3176, 0.3457, 0.7101], ["H", "2i", 0.4673, 0.5053, 0.2994], ["H", "2i", 0.4578, 0.6317, 0.4301], ["H", "2i", 0.4472, 0.2505, 0.0643], ["O", "2i", 0.4486, 0.2925, 0.9602], ["N", "2i", 0.0212, 0.3374, 0.3115], ["N", "2i", 0.0596, 0.7707, 0.4192], ["N", "2i", 0.1423, 0.1677, 0.5189], ["N", "2i", 0.3489, 0.7905, 0.0883], ["S", "2i", 0.4517, 0.165, 0.3014]], "relaxed_in": "r²SCAN+rVV10", "starting_structure": "a measured one from the Crystallography Open Database"}, "values": {"band_gap_eV": 3.64, "gap_type": "indirect", "valence_top_at": "zone-boundary point k = (0, 0, 0.5)", "conduction_bottom_at": "zone-boundary point k = (0.5, 0.5, 0)", "least_direct_gap_eV": 3.72, "least_direct_gap_at": "near k = (0.27, 0.22, −0.06)", "band_gap_with_spin_orbit_eV": 3.64}, "ground_state": {"method": "r²SCAN+rVV10", "program": "dft", "energy_above_hull_meV_per_atom": 252, "band_gap_eV": 2.82, "magnetic_order": "none"}, "notes_on_the_results": {"notes": ["Spin–orbit coupling doesn't change the gap in r²SCAN on this structure, and so is taken not to change HSE06's."]}, "run_times": {"this_property": ["HSE06 single point with band energies (48 atoms, 30 k-points, bands at 8 k-points): 18 s on 32 vCPUs (AMD EPYC).", "r²SCAN single point, 2 runs (48 atoms): 7 s (24 k-points) and 15 s (96 k-points) on 16 vCPUs (AMD EPYC).", "r²SCAN single point with band energies, 2 runs (48 atoms, 24 k-points): 12 s (bands at 60 k-points) and 15 s (bands at 109 k-points) on 16 vCPUs (AMD EPYC).", "r²SCAN+SOC single point with band energies (48 atoms, 24 k-points, with a search for the band edges over many further k-points): 45 s on 16 vCPUs (AMD EPYC).", "Together these used 35 vCPU-minutes.", "Of these, the runs added for a study of the band edges with spin–orbit coupling (methods run: r²SCAN, r²SCAN+SOC) used 25 vCPU-minutes.", "A calculation may also rest on runs that weren't added for it."]}}